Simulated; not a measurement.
{"formula": "Sr2ZnMoO6", "space_group": "I4/m", "property": "Bader charges", "method": {"name": "r²SCAN, with Bader's analysis of the density", "program": "our DFT code", "known_error": "In our tests on over 100 crystals, our DFT code's and VASP's mean charges of an element differed by 0.01 e in the median, and by about 0.3 e at most, in perchlorates, where our DFT code's match a calculation with all the electrons."}, "notes": ["A Bader charge is not an oxidation state: in a salt it's usually smaller, and in an alloy it also counts how the atoms share the space.", "Our own script averages the atoms' charges, and gives any maximum of the density on a bond between two like atoms of a non-metal or metalloid to those atoms.", "The remaining notes are on the crystal's structure and ground state.", "The gap in r²SCAN is typically 20 to 30% too narrow, by our tests."], "values": {"mean_charges_e": {"Sr": 1.65, "Zn": 1.4, "Mo": 2.85, "O": -1.26}, "mean_basin_volumes_Å3": {"Sr": 15.8, "Zn": 8.3, "Mo": 8.2, "O": 12.6}}, "structure": {"cell": {"a": 5.562, "c": 8.019}, "sites": [["Sr", "4d", 0, 0.5, 0.25], ["Zn", "2a", 0, 0, 0], ["Mo", "2b", 0, 0, 0.5], ["O", "4e", 0, 0, 0.2607], ["O", "8h", 0.2188, 0.3021, 0]], "relaxed_in": "r²SCAN", "starting_structure": "a measured one from the Crystallography Open Database"}, "ground_state": {"method": "r²SCAN", "program": "our DFT code", "energy_above_hull_meV_per_atom": 3, "magnetic_order": "none"}, "run_times": {"this_property": ["Our DFT code, r²SCAN single point with Bader charges (10 atoms, 300 k-points): 8 s on 4 vCPUs (AMD EPYC)."]}}